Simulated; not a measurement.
{"formula": "ScTiZn2", "space_group": "P4/mmm", "property": "orbital make-up of the electronic states", "method": {"name": "r²SCAN, with Löwdin's projections of the states", "program": "our DFT code", "known_error": "In our tests on 61 crystals, our DFT code and VASP agreed within 0.05 eV on a centre and 1 point on a share nine times in ten, but another choice of orbitals often changes a share by 10 to 60% of itself, and typically moves a centre by 0.1 eV, or by 0.3 for an early metal's d and 0.7 for a metal's p."}, "notes": ["Our DFT code projects the states on free atoms' orbitals, made orthogonal by Löwdin's method, and our own script averages over energy, so counts and shares are approximate.", "A shell's centre is the mean energy of the middle 80% of its filled states, over all its element's atoms, and its marks are the means around their 10% and 90% points. Its count includes its share of the bonds, so a formally empty shell has one too.", "In our tests against measurement (in arXiv:1505.05245 and arXiv:2007.11150), r²SCAN put the d states of Zn and Cd 1.6 to 3.2 eV too high.", "Energies are from the Fermi level, and states are counted down to −17 eV. A shell may have gaps between its marks, so its centre is a mean and needn't be a level. Weight in a distant band can pull a mark far out, and the centre too.", "Densities of states are of both spins, and are converged to about 5%, except beside narrow peaks and in dips. Those at the Fermi level are averaged over about 0.1 eV, so beside a steep edge they take in its tail.", "The rest of the states lies in shells that aren't named, such as most elements' outer s, or in no orbital, as between the atoms. Most metals' empty p shells aren't projected on, so their neighbours' counts and shares take in part of that weight.", "The d shell of Sc is wide enough to take in part of the neighbours' states, so its weight in the filled states and at the Fermi level can be too high.", "The remaining notes are on the crystal's structure and ground state.", "r²SCAN can give a metal moments that are too large, or that the real one lacks, and can choose the wrong order."], "values": {"filled_shells": {"Sc 3d": {"electrons_per_atom": 2.2, "centre_eV": -1.63, "lower_mark_eV": -4.9, "upper_mark_eV": -0.3}, "Ti 3d": {"electrons_per_atom": 3.1, "centre_eV": -1.27, "lower_mark_eV": -3.9, "upper_mark_eV": -0.3}, "Zn 3d": {"electrons_per_atom": 9.9, "centre_eV": -7.23, "lower_mark_eV": -7.4, "upper_mark_eV": -7.0}}, "states_at_the_fermi_level_per_eV_per_atom": 0.4, "mean_states_per_eV_per_atom_in_ranges_from_the_fermi_level": {"−1.5 to 0 eV": 0.8, "−0.3 to 0 eV": 0.59, "0 to 0.3 eV": 0.31, "0 to 1.5 eV": 0.74}, "shares_at_the_fermi_level_percent": {"Ti 3d": 39, "Sc 3d": 33, "Zn 3d": 1, "the rest": 27}, "states_at_the_fermi_level_per_eV_per_atom_of_its_element": {"Sc 3d": 0.53, "Ti 3d": 0.64, "Zn 3d": 0.008}}, "structure": {"cell": {"a": 4.552, "c": 3.268}, "sites": [["Sc", "1a", 0, 0, 0], ["Ti", "1c", 0.5, 0.5, 0], ["Zn", "2e", 0, 0.5, 0.5]], "relaxed_in": "r²SCAN", "starting_structure": "a calculated one from the Alexandria database"}, "ground_state": {"method": "r²SCAN", "program": "our DFT code", "energy_above_hull_meV_per_atom": 32, "magnetic_order": "antiferromagnetic"}, "notes_on_the_results": {"notes": ["Within 1.5 eV of the Fermi level the density of states, per eV and atom and averaged over about 0.1 eV, is highest (1.48) at +1.20 eV. Within 1.5 eV of the Fermi level it is lowest (0.29) at +0.25 eV."]}, "run_times": {"this_property": ["Our DFT code, r²SCAN single point with density of states (8 atoms, 396 k-points, 2,000-point k-mesh for the density of states, spin-polarised): 34 s on 16 vCPUs (Intel Xeon)."]}}